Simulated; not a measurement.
{"formula": "CaAu2O4", "space_group": "I4_1/a", "property": "spin–orbit splittings at the band edges", "method": {"name": "r²SCAN with spin–orbit coupling", "program": "dft", "known_error": "In our tests on 11 semiconductors with no atom heavier than tellurium, r²SCAN's split-off energies were typically 5% under the measured ones (in Carrier and Wei, arXiv:cond-mat/0403409), while its gaps are usually too narrow, and its spin splittings have had only one test against measurement (Sakano et al., arXiv:1205.3005)."}, "notes": ["The bands, and so the gap, were made self-consistent with spin–orbit coupling, with no atom moved.", "The crystal has an inversion, which with time reversal keeps every level twofold, so no band's spins are split.", "The remaining notes are on the crystal's structure and ground state.", "The measured crystal that matches it was made under high pressure, and may be only metastable at normal pressure.", "In our tests on compounds of Rh, Ir, Pd, Pt or Au with oxygen or a halogen, the gap in r²SCAN was typically 30 to 50% narrower than HSE06's, which may itself be too wide.", "With spin–orbit coupling a gap in r²SCAN is usually too narrow, so it needn't be nearer the real one than the gap without."], "values": {"r²SCAN_gap_without_the_coupling_eV": 2.04, "r²SCAN_gap_with_the_coupling_eV": 1.89, "valence_top_at": "Γ", "conduction_bottom_at": "Γ", "valence_spin_splitting_meV": 0, "valence_spin_splitting_coefficient_α_eV_Å": 0, "conduction_spin_splitting_meV": 0, "conduction_spin_splitting_coefficient_α_eV_Å": 0}, "structure": {"origin_choice": 2, "cell": {"a": 6.012, "c": 10.069}, "sites": [["Ca", "4a", 0, 0.25, 0.125], ["Au", "8d", 0, 0, 0.5], ["O", "16f", 0.1564, 0.0445, 0.3256]], "relaxed_in": "r²SCAN", "starting_structure": "a measured one from the Crystallography Open Database"}, "ground_state": {"method": "r²SCAN", "program": "dft", "energy_above_hull_meV_per_atom": 0, "magnetic_order": "none"}, "notes_on_the_results": {"notes": ["Without the coupling, neither edge is a threefold level that lies clear of the other bands, so no split-off energy is given."]}, "run_times": {"this_property": ["r²SCAN+SOC single point with band energies (14 atoms, 4×4×4 k-mesh, with a search for the band edges): 58 s on 16 vCPUs (AMD EPYC)."]}}